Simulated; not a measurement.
{"formula": "C5H9NO4", "space_group": "Ibam", "property": "spin–orbit splittings at the band edges", "method": {"name": "r²SCAN with spin–orbit coupling", "program": "dft", "known_error": "In our tests on 11 semiconductors with no atom heavier than tellurium, r²SCAN's split-off energies were typically 5% under the measured ones (in Carrier and Wei, arXiv:cond-mat/0403409), while its gaps are usually too narrow, and its spin splittings have had only one test against measurement (Sakano et al., arXiv:1205.3005)."}, "notes": ["The bands, and so the gap, were made self-consistent with spin–orbit coupling, with no atom moved.", "The crystal has an inversion, which with time reversal keeps every level twofold, so no band's spins are split.", "Coordinates of k are in the reciprocal axes of the conventional cell.", "The remaining notes are on the crystal's structure and ground state.", "In a crystal of molecules, the gap in r²SCAN+rVV10 was typically 35 to 45% narrower than by G₀W₀ in our tests."], "structure": {"cell": {"a": 10.66, "b": 18.572, "c": 6.723}, "sites": [["C", "8j", 0.1783, 0.1889, 0], ["C", "8j", 0.1898, 0.3222, 0], ["C", "8j", 0.2409, 0.6223, 0], ["C", "8j", 0.2425, 0.8915, 0], ["C", "8j", 0.2476, 0.2584, 0], ["H", "8j", 0.0881, 0.3262, 0], ["H", "8j", 0.1505, 0.7561, 0], ["H", "8j", 0.2559, 0.5175, 0], ["H", "16k", 0.057, 0.4683, 0.1628], ["H", "16k", 0.0549, 0.033, 0.3374], ["H", "16k", 0.1155, 0.1847, 0.1288], ["O", "8j", 0.1265, 0.6217, 0], ["O", "8j", 0.125, 0.8951, 0], ["O", "8j", 0.1871, 0.4478, 0], ["O", "8j", 0.1893, 0.0635, 0], ["N", "4a", 0, 0, 0.25], ["N", "4b", 0.5, 0, 0.25]], "relaxed_in": "r²SCAN+rVV10", "starting_structure": "a measured one from the Crystallography Open Database"}, "values": {"r²SCAN_gap_without_the_coupling_eV": 4.24, "r²SCAN_gap_with_the_coupling_eV": 4.24, "valence_top_at": "zone-boundary point k = (0, 1, 0)", "conduction_bottom_at": "zone-boundary point k = (0, 1, 0)", "valence_spin_splitting_meV": 0, "valence_spin_splitting_coefficient_α_eV_Å": 0, "conduction_spin_splitting_meV": 0, "conduction_spin_splitting_coefficient_α_eV_Å": 0}, "ground_state": {"method": "r²SCAN+rVV10", "program": "dft", "energy_above_hull_meV_per_atom": 127, "magnetic_order": "none"}, "notes_on_the_results": {"notes": ["Without the coupling, neither edge is a threefold level that lies clear of the other bands, so no split-off energy is given.", "The remaining notes are on the crystal's structure and ground state.", "Its volume ends 7% smaller and its cell's c ends 8% shorter than in the measured structure from which it began. The calculation leaves out thermal and zero-point expansion."]}, "run_times": {"this_property": ["r²SCAN single point (76 atoms, 16 k-points): 20 s on 4 vCPUs (Intel Xeon Platinum 8375C).", "r²SCAN single point (76 atoms, 72 k-points): 3 s on one H100 GPU.", "r²SCAN single point with band energies, 2 runs (76 atoms, 16 k-points): 3 s (bands at 18 k-points) and 3 s (bands at 32 k-points) on one H100 GPU.", "r²SCAN+SOC single point with band energies (76 atoms, 16 k-points, with a search for the band edges over many further k-points): 41 s on 16 vCPUs (Intel Xeon).", "Together these used 12 vCPU-minutes and 9 s of an H100."]}}